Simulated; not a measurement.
{"formula": "Dy2OS2", "space_group": "P2_1/c", "property": "relaxed structure and formation energy", "method": {"name": "r²SCAN", "program": "our DFT code", "known_error": "On compounds of trivalent lanthanides with 4f in the core in our tests, it missed measured volumes by 1.5% and five formation enthalpies by 0.1 eV per atom on average. Its competing phases and elements may have used any of our builds. Put on one zero, their energies agreed within 0.13 meV per atom in nine of ten, but about one magnetic run in fifty ended in another state."}, "notes": ["A learned potential took the relaxation's first steps, and DFT finished it. No distortion of lower symmetry was looked for, except any that an order of spins or orbitals brings, so the crystal may be unstable against one.", "The hull is built from a list of measured and predicted phases of these elements, in the same method. Most of those were relaxed by a learned potential and then loosely by DFT, which in a few left the potential's cell as it was.", "A label such as Dy1 counts that element's sites, in the structure's order.", "Dy is calculated as trivalent, with its 4f electrons held in the core, so their moment and levels are left out. Its PAW file is pslibrary's, regenerated with an added f projector that was set by agreement with VASP.", "Holding 4f in the core leaves false steps in formation energy from one lanthanide to the next. In our tests against measurement, and relative to La₂O₃, the sesquioxides in plain r²SCAN are bound too weakly by 0.4 eV for each Pr, 0.25 for Nd and 0.1 for Sm, and too strongly by up to 0.1 for Tb to Er and 0.2 for Tm. Gd's and Lu's, with 4f in the valence, are 0.15 and 0.2 too weak on that scale. The steps are smaller in alloys. The energy above the hull mostly cancels these steps. A frozen 4f shell overstates the lanthanides' contraction. In our r²SCAN tests against measured cells, insulators' volumes were typically 2% too large with Pr or Nd and 1 to 2% too small with Dy to Tm, against 0.5% too large with Y, La or Lu.", "The gap in r²SCAN is usually too narrow, but the 4f levels that are left out, above all Pr's and Tb's, can really lie inside a wide gap, and make the real one narrower still."], "values": {"formation_energy_eV_per_atom": -2.977, "energy_above_hull_meV_per_atom": 9, "band_gap_eV": 2.94, "gap_is_direct": false, "least_direct_gap_eV": 3.03, "density_g_per_cm3": 7.01, "volume_Å3_per_atom": 19.19, "magnetic_order_without_4f_moments": "none", "dimensions_of_bonding": 3, "is_polar": false, "nearest_neighbours_Å": {"Dy–O": 2.24, "Dy–S": 2.73}, "neighbours": {"Dy1": "3 O (2 at 2.25 and 1 at 2.28 Å) and 4 S at 2.78 to 3.16 Å [2 more S at 3.83 to 3.94 Å]", "Dy2": "1 O at 2.24 Å and 6 S at 2.73 to 2.94 Å", "O": "4 Dy (1 at 2.24, 2 at 2.25 and 1 at 2.28 Å)", "S1": "5 Dy at 2.77 to 3.16 Å", "S2": "5 Dy at 2.73 to 2.93 Å"}, "shortest_distances_of_other_pairs_Å": {"Dy–Dy": 3.53}, "lowest_mixture_of_other_formulas": [{"formula": "Dy2O2S", "space_group": "P-3m1", "share_of_atoms": 0.5, "formation_energy_eV_per_atom": -3.559, "structure_is_from": "the Materials Project"}, {"formula": "Dy2S3", "space_group": "Ia-3", "share_of_atoms": 0.5, "formation_energy_eV_per_atom": -2.412, "structure_is_by_analogy": true}], "energy_above_that_mixture_meV_per_atom": 9}, "measured": ["Measured at an unlisted temperature: a = 8.251 Å, b = 6.911 Å, c = 6.862 Å and β = 99.61° (Schleid, Zeitschrift für anorganische und allgemeine Chemie 602, 39, 1991; COD 1534578). The relaxed volume is 0.5% smaller. In the measured cell, the relaxed fractional coordinates put every atom within 0.03 Å of its measured place.", "Measured: volume 19.29 Å³/atom (diffraction)."], "structure": {"cell": {"a": 8.256, "b": 6.879, "c": 6.849, "beta": 99.44}, "sites": [["Dy", "4e", 0.0763, 0.1434, 0.3218], ["Dy", "4e", 0.3613, 0.5539, 0.2497], ["O", "4e", 0.1166, 0.0871, 0.6498], ["S", "4e", 0.1801, 0.6344, 0.5754], ["S", "4e", 0.4236, 0.2229, 0.4697]], "relaxed_in": "r²SCAN", "before_relaxation": {"source": "a measured one from the Crystallography Open Database", "space_group": "P2_1/c", "cell": {"a": 8.251, "b": 6.911, "c": 6.862, "beta": 99.61}, "sites": [["Dy", "4e", 0.0758, 0.1445, 0.3178], ["Dy", "4e", 0.3632, 0.5554, 0.2495], ["O", "4e", 0.1176, 0.0867, 0.6498], ["S", "4e", 0.1809, 0.6339, 0.5736], ["S", "4e", 0.4226, 0.223, 0.4694]]}}, "notes_on_the_results": {"notes": ["Through its 3 O and 4 S, Dy1 shares a face with 1 Dy, edges with 8 Dy, and corners with 6 Dy. Through its 1 O and 6 S, Dy2 shares a face with 1 Dy, edges with 8 Dy, and corners with 8 Dy.", "The formation energy is relative to hcp Dy (taken without spin, though weak 5d moments would lower that metal by about 20 meV per atom in r²SCAN with 4f frozen), O₂ molecules and orthorhombic S₈.", "Another structure of this formula, a measured one (COD 1534574) in space group Pnma, lies 4 meV per atom above the crystal, which counts as a tie, and its volume is about 3% larger.", "The relaxed crystal is itself among the listed phases, one from the Materials Project, and the Materials Project or the COD lists a sample in its space group.", "No moments survive from a start with parallel spins.", "The band gap is indirect, from Γ to a point near k = (0.46, 0.33, −0.02). The least direct gap lies at Γ. Here k is in the reciprocal axes of the conventional cell."]}, "run_times": {"relaxation_and_ground_state": ["The learned potential PET-OMat, first guess at the structure, which DFT may not use (20 atoms): 12 s on 4 vCPUs (AMD EPYC).", "Our DFT code, r²SCAN single point (20 atoms, 30 k-points, spin-polarised): 24 s on 4 vCPUs (AMD EPYC).", "Our DFT code, r²SCAN single point (20 atoms, 120 k-points): 12 s on 16 vCPUs (AMD EPYC).", "Our DFT code, r²SCAN relaxation (20 atoms, 30 k-points, 5 steps): 7 s on 16 vCPUs (AMD EPYC).", "Our DFT code, r²SCAN single point with band energies, 2 runs (20 atoms, 30 k-points): 7 s (bands at 21 k-points) and 11 s (bands at 81 k-points) on 16 vCPUs (AMD EPYC).", "Our DFT code, r²SCAN single point with band energies, 2 runs (20 atoms, 30 k-points, bands at 15 k-points): 13 to 18 s each on 4 vCPUs (AMD EPYC).", "Together these used 14 vCPU-minutes."]}}